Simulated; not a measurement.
{"formula": "Ni2Te2BrCl", "space_group": "Pmm2", "property": "magnetic ground state among collinear orders", "method": {"name": "r²SCAN+rVV10", "program": "dft", "known_error": "On oxides and halides that come out as metals without a U in our tests, it told rightly whether a magnet has a net moment or is an antiferromagnet in 25 of 44, and gave moments to 32 of 38 that have no magnetic order. Its competing phases and elements may have used any of our builds. Put on one zero, their energies agreed within 0.13 meV per atom in nine of ten, but about one magnetic run in fifty ended in another state."}, "notes": ["The moments are spins alone, and a site's is that within a sphere whose radius is about 0.4 of its atom's shortest bond.", "A label such as Ni1 counts that element's sites, in the structure's order.", "The values with spin–orbit coupling rest on a further run, with no atom moved and the spins started along c. All the others leave it out.", "The polarisation is averaged over about 0.1 eV.", "Moments that are too large can reverse the polarisation's sign, as they do in iron.", "In our tests, without rVV10, r²SCAN made most magnetic metals' net moments too large, a few by over half. A weak moment can be several times too large, and even a large one may not be real.", "Without a U, r²SCAN+rVV10 can turn an insulating oxide or halide with moments into a metal."], "caution": "Some of these results are doubtful; see the notes after them.", "values": {"magnetic_order": "ferrimagnetic", "kind_of_order_is_decided_in_this_method": false, "net_moment_μB_per_formula_unit": 0.11, "magnetisation_T": 0.009, "site_moments_μB": {"Ni1": [0.72, -0.35], "Ni2": -0.1}, "spin_polarisation_at_fermi_level_percent": 3, "with_spin_orbit": {"sizes_of_spin_moments_μB": {"Ni": {"from": 0.03, "to": 0.76}}, "net_spin_moment_μB_per_formula_unit": 0.15}, "without_it_on_the_same_k_points": {"sizes_of_spin_moments_μB": {"Ni": {"from": 0.03, "to": 0.75}}, "net_spin_moment_μB_per_formula_unit": 0.16}, "list_of_orders": [{"order": "spins opposed in all of the Ni1–Ni1 pairs at 3.49 Å, all of the Ni2–Ni2 pairs at 3.49 Å, half of the Ni1–Ni2 pairs at 3.80 Å, all of the Ni1–Ni1 pairs at 5.40 Å, all of the Ni2–Ni2 pairs at 5.40 Å and none of the Ni1–Ni1 pairs at 7.12 Å", "energy_meV_per_magnetic_atom": -19.0}, {"order": "spins opposed in none of the Ni1–Ni1 pairs at 3.49 Å, none of the Ni2–Ni2 pairs at 3.49 Å, half of the Ni1–Ni2 pairs at 3.80 Å, all of the Ni1–Ni1 pairs at 5.40 Å, all of the Ni2–Ni2 pairs at 5.40 Å and none of the Ni1–Ni1 pairs at 7.12 Å", "energy_meV_per_magnetic_atom": -18.1}, {"order": "spins opposed in all of the Ni1–Ni1 pairs at 3.49 Å, all of the Ni2–Ni2 pairs at 3.49 Å, half of the Ni1–Ni2 pairs at 3.80 Å, all of the Ni1–Ni1 pairs at 5.40 Å, all of the Ni2–Ni2 pairs at 5.40 Å and all of the Ni1–Ni1 pairs at 7.12 Å", "energy_meV_per_magnetic_atom": -13.5}, {"order": "no moments", "energy_meV_per_magnetic_atom": 0}]}, "structure": {"cell": {"a": 3.495, "b": 5.379, "c": 7.167}, "sites": [["Ni", "1a", 0, 0, 0], ["Ni", "1d", 0.5, 0.5, 0.2881], ["Te", "1b", 0, 0.5, 0.0392], ["Te", "1c", 0.5, 0, 0.2545], ["Br", "1b", 0, 0.5, 0.5183], ["Cl", "1c", 0.5, 0, 0.7882]], "relaxed_in": "r²SCAN+rVV10", "starting_structure": "a calculated one, made by putting other elements into a structure from the Materials Project or the Crystallography Open Database and relaxing it with the learned potential PET-OMat"}, "ground_state": {"method": "r²SCAN+rVV10", "program": "dft", "energy_above_hull_meV_per_atom": 119}, "notes_on_the_results": {"notes": ["Another order lies about as low in the rougher runs, and the net moment is small, so the kind of order isn't decided.", "By their coarse meshes of k-points, the list's energies can be several meV off.", "The crystal's relaxation moved far from the starting structure.", "The pairs that Te bridges at over 140° are Ni–Te–Ni at 5.38 Å (168°), all opposed.", "This is the lowest state found from 18 collinear starts. The list's distances and energies, per magnetic atom, are from rougher runs with fewer k-points, on the structure relaxed from parallel spins. The order that ends lowest has all of Ni1–Ni1 at 3.49 Å, all at 5.40 Å and all at 7.12 Å opposed. With the two compared states relaxed and with the full k-points, this state lies 33 meV per magnetic atom below the state without moments. The order that is lowest in the list ends 1.7 meV per magnetic atom above this one. The list leaves out further states, from −6.7 up. The atoms that count as magnetic here are 1/4 of the Ni.", "In its magnetic order, a distortion shifts atoms by up to 0.09 Å, which is averaged out in the structure that is given. Before that averaging, half of Ni1 has 2 Cl at 2.34 Å and half has 2 Cl at 2.29 Å."]}}